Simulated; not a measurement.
{"formula": "Mn5Si3", "space_group": "P6_3/mcm", "property": "the formation energy and the cohesive energy", "method": {"name": "the RPA on formation and cohesion, starting from the crystal as relaxed in r²SCAN", "program": "VASP 6.6.1", "as_run": ["VASP calculated the energy by the RPA, with exact exchange, on r²SCAN's orbitals, for the structure that r²SCAN relaxed, and moved no atom."], "by_quantity": ["formation energy: RPA; from α-Mn", "cohesive energy: RPA"], "in_general": "Exact exchange plus correlation in the random-phase approximation (RPA), on r²SCAN's orbitals, for the relaxed crystal, its elements and most free atoms, without vibrations. It takes metals and magnets. In our tests it missed 41 measured formation enthalpies by 0.05 eV per atom on average, and r²SCAN by 0.07. Twelve light insulators' cohesive energies were 0.1 to 0.4 eV per atom below the measurements in Goldzak et al. (2022). VASP gives the exchange and correlation energies. In a second check, our DFT code repeats them for the crystal and most elements, but no free atom. Our own scripts combine and extrapolate runs with several cutoffs, k-meshes, boxes and frozen cores.", "caveats": ["In our two tests on magnetic alloys the RPA was no surer than r²SCAN: both came within 0.02 eV per atom of CoPt's measured formation enthalpy, and bound FePt about 0.1 too strongly.", "The error is judged from the changes with the k-mesh and from tests against a second program. The cohesive energy's error also has an allowance for the free atoms, which is largest, and partly a guess, for an open d shell. Both errors leave out the RPA's own error.", "The RPA's orbitals, r²SCAN's and not PBEsol's, were chosen here partly because they matched measured energies and volumes slightly better, in tests that may have included this crystal."]}, "notes": ["VASP calculated the energy by the RPA, with exact exchange, on r²SCAN's orbitals, for the structure that r²SCAN relaxed, and moved no atom.", "In our two tests on magnetic alloys the RPA was no surer than r²SCAN: both came within 0.02 eV per atom of CoPt's measured formation enthalpy, and bound FePt about 0.1 too strongly.", "Each code has its own such shift, which cancels in a formation energy as far as the atoms keep their elements' moments.", "The exact exchange has a correction for the frozen outer core of Si, from separate runs with and without those shells in the valence.", "The error is judged from the changes with the k-mesh and from tests against a second program. The cohesive energy's error also has an allowance for the free atoms, which is largest, and partly a guess, for an open d shell. Both errors leave out the RPA's own error. The calculations went as far as 36 k-points for Mn₅Si₃, with reduced cutoffs on the finest mesh."], "values": {"formation_energy_by_the_RPA_in_eV_per_atom": "-0.32 (from α-Mn)", "cohesive_energy_by_the_RPA_in_eV_per_atom": 3.52}, "structure": {"cell": {"a": 6.961, "c": 4.822}, "sites": [["Mn", "4d", "1/3", "2/3", 0], ["Mn", "6g", 0.2429, 0, 0.25], ["Si", "6g", 0.5999, 0, 0.25]], "relaxed_in": "r²SCAN", "starting_structure": "a measured one from the Crystallography Open Database"}, "notes_on_the_results": {"notes": ["Formation energy by the RPA: −0.32 ± 0.05 eV per atom, from α-Mn (space group I-43m) and Si (space group Fd-3m), whose energies were found beforehand. That form of Mn is over our size limit for this set-up of the RPA, so its energy is taken as that of antiferromagnetic γ-Mn (space group I4/mmm), less the 64 meV per atom by which PBE puts that above it. r²SCAN makes the moments of metallic Mn too large, so the magnetic part of its energy is the RPA's on PBEsol's orbitals, which in VASP lowers the metal's energy by 0.03 eV for each Mn atom. Solid Si is as r²SCAN+rVV10 relaxed it, and Mn as PBE did.", "r²SCAN itself gives a formation energy of −0.378 eV per atom, from antiferromagnetic δ-Mn (space group Im-3m, lower in r²SCAN than its usual form). From the RPA's forms of the elements it would give about −0.45.", "Cohesive energy by the RPA: 3.52 ± 0.09 eV per atom, from free atoms, without zero-point motion. For comparison, it gives 2.46 for α-Mn and 4.46 for Si, in eV per atom.", "r²SCAN itself gives a cohesive energy of 4.15 eV per atom.", "Mn₅Si₃ was run with spin, in the magnetic order that it was relaxed in, and r²SCAN's orbitals give it up to 3.3 μB on an atom.", "The energy of Mn₅Si₃ is lowered by an estimated 0.02 eV per atom, in step with its pure elements' when their magnetism is taken from PBEsol's orbitals, which give truer moments."], "on_the_method": {"uncertainty_of_the_calculation": {"formation energy": "0.05 eV per atom", "cohesive energy": "0.09 eV per atom"}}}, "run_times": {"this_calculation": ["Choice of k-meshes: 1 s on 4 vCPUs (AMD EPYC).", "VASP, r²SCAN ground state, 2 runs (16 atoms, spin-polarised): 56 s (2×2×2 k-mesh) and 25 min (12×12×12 k-mesh) on 16 vCPUs (AMD EPYC).", "VASP, RPA@r²SCAN total energy with its ground state (16 atoms, 2×2×2 k-mesh, 460 eV cutoff, all bands, 307 eV response cutoff, spin-polarised): 4.4 h on 32 vCPUs (Intel Xeon).", "VASP, EXX@r²SCAN energy with its ground state, 2 runs (16 atoms, 12 k-points, spin-polarised): 4.7 to 5.5 min each on 16 vCPUs (Intel Xeon).", "VASP, RPA@r²SCAN total energy at reduced cutoffs with its ground state, 3 runs (16 atoms, 380 eV cutoff, bands to 220 eV, 150 eV response cutoff, spin-polarised): from 12 min (2×2×2 k-mesh) to 3.5 h (36 k-points) on 32 vCPUs (AMD EPYC), summing to 4.1 h.", "Together these used 281 vCPU-hours."]}}